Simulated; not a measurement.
{"formula": "Na2Li2SrBi2", "space_group": "R-3m", "property": "Bader charges", "method": {"name": "r²SCAN+rVV10, with Bader's analysis of the density", "program": "our DFT code", "known_error": "In our tests on over 100 crystals, our DFT code's and VASP's mean charges of an element differed by 0.01 e in the median, and by about 0.3 e at most, in perchlorates, where our DFT code's match a calculation with all the electrons."}, "notes": ["A Bader charge is not an oxidation state: in a salt it's usually smaller, and in an alloy it also counts how the atoms share the space.", "Our own script averages the atoms' charges, and gives any maximum of the density on a bond between two like atoms of a non-metal or metalloid to those atoms.", "The values leave out spin–orbit coupling.", "The remaining notes are on the crystal's structure and ground state.", "The ground state's two gaps alone don't show whether spin–orbit coupling has inverted the bands.", "Without spin–orbit coupling, the gap in r²SCAN+rVV10 of a compound of Pb, Bi or Po can be far wider than the real one, as it is in PbTe and Bi₂Te₃.", "With spin–orbit coupling a gap in r²SCAN+rVV10 is usually too narrow, unless the bands are inverted, so it needn't be nearer the real one than the gap without."], "structure": {"cell": {"a": 4.953, "c": 27.357}, "sites": [["Na", "6c", 0, 0, 0.1357], ["Li", "6c", 0, 0, 0.4124], ["Sr", "3a", 0, 0, 0], ["Bi", "6c", 0, 0, 0.2566]], "relaxed_in": "r²SCAN+rVV10", "starting_structure": "a calculated one from the Alexandria database"}, "values": {"mean_charges_e": {"Na": 0.77, "Li": 0.86, "Sr": 1.39, "Bi": -2.32}, "mean_basin_volumes_Å3": {"Na": 11.4, "Li": 4.5, "Sr": 22.2, "Bi": 69.9}}, "ground_state": {"method": "r²SCAN+rVV10", "program": "our DFT code", "energy_above_hull_meV_per_atom": 9, "magnetic_order": "none"}, "run_times": {"this_property": ["Our DFT code, r²SCAN+rVV10 single point with Bader charges (7 atoms, 242 k-points): 17 s on 4 vCPUs (Intel Xeon)."]}}